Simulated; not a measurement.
{"formula": "Mn3Ni12Cu", "space_group": "P4/mmm", "property": "plasma frequency and Fermi velocity", "method": {"name": "r²SCAN", "program": "The DFT code and BoltzTraP2 26.3.1", "known_error": "In our tests on 28 metals, its plasma frequencies missed the measured ones by 13% in the median and were mostly too high, most of all in the magnets Fe and FeSn, at 1.7 and 2.6 times the measured."}, "notes": ["BoltzTraP2 interpolated the bands from 14079 irreducible k-points. The sums over the Fermi surface are at 300 K, without spin–orbit coupling. The plasma frequency is Drude's, unscreened. All electrons are taken to have one mean free path λ, which isn't calculated. Correlations that make electrons heavier are left out.", "These are the figures of the magnetic order that is given, and can change much with that order.", "The remaining notes are on the crystal's structure and ground state.", "r²SCAN can give a metal moments that are too large, or that the real one lacks, and can choose the wrong order."], "values": {"plasma_frequency_eV": 5.07, "rms_fermi_velocity_1e5_m_per_s": 4.08, "resistivity_times_mean_free_path_1e-16_ohm_m2": 10.2, "lowest_plasma_frequency_eV": 4.74, "highest_plasma_frequency_eV": 5.23, "resistivity_times_mean_free_path_along_best_axis_1e-16_ohm_m2": 9.07, "resistivity_times_mean_free_path_along_worst_axis_1e-16_ohm_m2": 13.4, "spin_polarisation_of_current_percent": 50}, "structure": {"cell": {"a": 3.533, "c": 14.152}, "sites": [["Mn", "1a", 0, 0, 0], ["Mn", "2g", 0, 0, 0.2515], ["Ni", "1c", 0.5, 0.5, 0], ["Ni", "1d", 0.5, 0.5, 0.5], ["Ni", "2h", 0.5, 0.5, 0.2521], ["Ni", "4i", 0, 0.5, 0.1259], ["Ni", "4i", 0, 0.5, 0.3775], ["Cu", "1b", 0, 0, 0.5]], "relaxed_in": "r²SCAN", "starting_structure": "a calculated one from the Alexandria database"}, "ground_state": {"method": "r²SCAN", "program": "dft", "energy_above_hull_meV_per_atom": 17, "magnetic_order": "ferromagnetic"}, "notes_on_the_results": {"notes": ["The plasma frequency is 5.23 eV in the ab plane and 4.74 along c, with a root mean square of 5.07.", "The resistivity times λ is 9.07 × 10⁻¹⁶ Ω m² in the ab plane and 13.4 along c, with a harmonic mean of 10.2.", "The mean plasma frequency is 4.40 eV for the majority spin and 2.53 eV for the minority spin, which add in squares. In these sums the two spins have 0.14 and 0.51 states per eV and atom, with root-mean-square velocities of 7.66 and 2.30 × 10⁵ m/s. With one relaxation time, the current's spin polarisation is 50%, in favour of the majority spin."]}, "run_times": {"this_property": ["r²SCAN single point with band energies, 107 runs (16 atoms, 1,176 k-points, spin-polarised): from 51 s (bands at 243 k-points) to 3.4 min (bands at 236 k-points) on 16 vCPUs, summing to 2.7 h.", "BoltzTraP2, band interpolation and Boltzmann transport, 5 runs (16 atoms, 30 bands): from 22 s (57 irreducible k-points) to 56 s (1,890 irreducible k-points) on 4 vCPUs (AMD EPYC), summing to 2.9 min.", "BoltzTraP2, band interpolation and Boltzmann transport, 2 runs (16 atoms, 30 bands): 2.7 min (5,103 irreducible k-points) and 20 min (14,079 irreducible k-points) on 32 vCPUs.", "Together these used 55 vCPU-hours."]}}